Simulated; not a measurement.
{"step": "cyclo[C(CHCH3)CHCHCHCH]* → cyclo[C(CH)CHCHCHCH]* + CH3*", "face": "δ-Ni₂Si(100)", "about": "Part of a network of reactions for the thermal atomic layer deposition of Ni2Si on itself. The slab was cut from the crystal at rev-vdW-DF2's lattice (a = 5.016, b = 3.715, c = 7.040 Å), and is 6.9 Å thick, with its lowest 44% of atoms held and Ni outermost. In rev-vdW-DF2 it had the lowest surface energy, by only 1 to 3%, of 57 endings of 9 low-index faces that aren't polar, each in its smallest cell, at chemical potentials midway between those of the film's equilibria with its two neighbouring solids. In rev-vdW-DF2's tests of this slab with Cl, CO and an adatom, a finer k-mesh than the energies' moved an energy of adsorption by up to 0.007 eV (0.5%), a wider cell (where the site was the same) by 0.009 eV (0.7%), and more held layers by 0.07 eV (5.0%), where the percentages are of those energies' mean size. The film is taken to be this form of the crystal, though it may grow in another, or be amorphous.", "method": "Plane-wave PAW DFT in our DFT code. rev-vdW-DF2 made the structures and vibrations, from starts that learned potentials proposed, and r²SCAN+rVV10, optB88-vdW and RPBE are single points on those structures. optB88-vdW is close kin to rev-vdW-DF2, so their agreement shows little, and RPBE has no dispersion, so it binds large fragments too weakly. A star marks what is adsorbed. Each fragment is alone in its cell on a clean face, where a film that grows is crowded and rough. Energies are electronic, with no zero-point energy unless they say so. The slab is Ni48Si24, with its lowest 32 atoms held, in a cell of 1.05 nm² by 22.5 Å, with a dipole correction. Its k-mesh is 2×2 shifted for structures and 3×3 for energies, which are extrapolated from a Gaussian smearing of 0.2 eV. Each energy had a search for lower electronic states. rev-vdW-DF2's also tested for a magnet, and the other methods have spin only where it found one. Wavenumbers are with the slab held still, so by the reduced mass the stretch of a bond to one of its atoms is too low, by up to about half where that atom is much the lighter. Reactants and products are each at their lowest found, and apart, from runs that aren't among those timed here. Free molecules and solids were relaxed in rev-vdW-DF2 too, in cells and meshes of their own, and each method has one cutoff for them and the slab. Atoms count as bonded within 1.22 times the sum of their covalent radii plus 0.1 Å, and hollows of different stacking aren't told apart.", "search": "The learned potential PET-MAD began 18 scans and 40 guesses with the bonds half made, and refined the lowest, which it also tried at 24 other places. Another learned potential climbed from 32 copies of the lowest tops. DFT tried 2 of the lowest paths, and a lower one may exist. Moves between sites and conformers are taken to be faster than the step. One calculator jumped between all these structures, which is the likely cause of any warning on its trajectory's energy.", "known_errors": ["Against 15 barriers of small molecules on Ru, Rh, Ir and NiAl, derived from measurements (three are those of functionals that match molecular beams, one of them RPBE), the mean absolute error was 0.41 eV (46% of the mean size) in rev-vdW-DF2, 0.50 (55%) in r²SCAN+rVV10, 0.35 (39%) in optB88-vdW and 0.16 (18%) in RPBE. On average rev-vdW-DF2 put the 7 from the gas 0.56 eV (77%) too low, the 5 splittings on the surface 0.29 eV (31%) too low and the 3 recombinations 0.28 eV (22%) too high. In rev-vdW-DF2, 29 differences between them of over 0.2 eV (0.87 on average) were 58% off, and 86% had the right sign. So rev-vdW-DF2 missed our pass mark (0.2 eV and 25%, with differences under 50% off and 85% right in sign). RPBE met it. Trends between faces are barely tested. No measured case had a halogen, a precursor or a large ligand, or was on Mo or a silicide.", "A random 162 steps were searched again on PET-MAD alone, about three times as hard and from another seed. In rev-vdW-DF2 its top was over 0.1 eV lower (about 14% of a typical barrier) in 24, and that much higher in 11. Only 10 of the lower ones were converged saddles that lead to the products, and those were at most 0.5 eV lower.", "As a test of the program alone, VASP made r²SCAN+rVV10 single points on the same structures for 1099 steps of smaller fragments without spin. Its barriers differed from our DFT code's by a mean 0.004 eV (0.6% of their mean size), and by at most 0.03."], "outcome": "The top is a saddle that was converged on DFT's forces, with a negative curvature along its mode. DFT relaxations from its two sides gave the structures before and after it. Those could stop at 0.05 eV/Å, so either may be a shelf and no true minimum.", "top_above_the_reactants_eV": {"rev-vdW-DF2": 1.57, "r²SCAN+rVV10": 1.59, "optB88-vdW": 1.6, "RPBE": 1.68, "range": "0.11 eV, 7% of their mean size (0.03 eV without RPBE)"}, "top_above_the_free_molecule_eV": {"rev-vdW-DF2": -1.13, "r²SCAN+rVV10": -1.4, "optB88-vdW": -0.96, "RPBE": 0.55, "range": "1.95 eV, 193% of their mean size (0.44 eV without RPBE)", "signs": "differ, but only by RPBE's"}, "reaction_energy_eV": {"rev-vdW-DF2": 0.74, "r²SCAN+rVV10": 0.56, "optB88-vdW": 0.76, "RPBE": 0.77, "range": "0.21 eV, 30% of their mean size (0.20 eV without RPBE)", "signs": "agree"}, "rates": {"about": "By transition-state theory, at kT/h over the highest in free energy of the top and the two sides, with no tunnelling, diffusion or count of equivalent paths. Where two fragments meet, a constant is per site, and is to be multiplied by both coverages. The adsorbate's atoms vibrate harmonically on a rigid slab, with imaginary modes and those under 50 cm⁻¹ raised to that, which understates the entropy of what is loosely bound.", "°C": [200, 300, 400], "forward": {"rev-vdW-DF2_zero_point_change_to_the_top_eV": -0.09, "rev-vdW-DF2_prefactor_over_the_top_at_300_°C_per_s": "7.8e+12", "log10_rate_constant_per_s": {"rev-vdW-DF2": [-2.9, -0.1, 1.9], "r²SCAN+rVV10": [-3.2, -0.3, 1.7], "optB88-vdW": [-3.3, -0.4, 1.6], "RPBE": [-4.1, -1.0, 1.1], "range": [1.2, 0.9, 0.8], "range_without_RPBE": [0.4, 0.3, 0.3]}}, "backward": {"rev-vdW-DF2_zero_point_change_to_the_top_eV": -0.02, "rev-vdW-DF2_prefactor_over_the_top_at_300_°C_per_s": "1.4e+13", "log10_rate_constant_per_s": {"rev-vdW-DF2": [4.6, 6.1, 7.2], "r²SCAN+rVV10": [2.3, 4.3, 5.6], "optB88-vdW": [4.4, 6.0, 7.1], "RPBE": [3.7, 5.4, 6.6], "range": [2.3, 1.8, 1.6], "range_without_RPBE": [2.3, 1.8, 1.6]}}, "from_the_gas": {"about": "Of an ideal gas that is trapped at every collision, and then either leaves or takes this step, on 15 sites a nm².", "collisions_per_site_and_s_at_10_Pa": [8400.0, 7600.0, 7100.0], "log10_chance_per_collision": {"rev-vdW-DF2": [0.0, 0.0, 0.0], "r²SCAN+rVV10": [0.0, 0.0, 0.0], "optB88-vdW": [0.0, 0.0, 0.0], "RPBE": [-11.0, -10.0, -9.3], "range": [11.0, 10.0, 9.3], "range_without_RPBE": [0.0, 0.0, 0.0]}}}, "in_rev-vdW-DF2": {"apart": {"cyclo[C(CHCH3)CHCHCHCH]*": "C to 1 Ni (×5); C to 2 Ni", "CH3*": "C to 1 Ni and 1 Si; H to 1 Ni", "cyclo[C(CH)CHCHCHCH]*": "C to 1 Ni and 1 Si; C to 1 Ni (×3)"}, "along_the_path": {"before": {"eV_against_the_top_on_the_structures_mesh": -1.18, "parting_C1–C5_Å": 1.5, "bonded": "C to 1 Ni (×6); H to 1 Ni"}, "top": {"eV_against_the_top_on_the_structures_mesh": 0.0, "parting_C1–C5_Å": 2.15, "bonded": "C to 1 Ni (×5); C to 2 Ni"}, "after": {"eV_against_the_top_on_the_structures_mesh": -0.14, "parting_C1–C5_Å": 2.66, "bonded": "C to 1 Ni (×5); C to 2 Ni"}}, "at_the_top": {"bonds_to_the_slab_Å": {"C1–Ni(s)": [2.04], "C5–Ni(s)": [1.89, 2.13], "C8–Ni(s)": [2.17], "C10–Ni(s)": [2.17], "C12–Ni(s)": [2.07], "C14–Ni(s)": [2.08]}, "own_bonds_Å": {"C5–C7": 1.43, "C7–C8": 1.45, "C8–C10": 1.42, "C10–C12": 1.46, "C7–C14": 1.45, "C12–C14": 1.43}, "bader_charge_e": -0.54, "bader_charges_e": {"C1": -0.17, "C5": -0.25, "C7": -0.04, "C8": -0.11, "C10": -0.1, "C12": -0.11, "C14": -0.12}, "work_function_eV": {"clean": 4.95, "with_it": 4.3}, "d_band_centre_of_the_bonded_atoms_when_clean_eV": -1.48, "largest_move_of_a_slab_atom_Å": 0.49, "wavenumbers_cm-1": "304i 88 98 114 138 180 244 284 311 354 397 518 562 603 649 677 728 736 756 783 796 804 828 900 973 1009 1030 1071 1150 1194 1258 1267 1304 1375 1386 1395 1400 2932 2937 3026 3067 3103 3113 3120 3129", "structure_Å": "C1 0.00 0.00 2.19; H2 -0.42 -1.00 1.98; H3 1.04 -0.10 2.53; H4 -0.61 0.49 2.96; C5 0.33 1.92 1.30; H6 1.32 2.08 1.78; C7 -0.69 2.85 1.68; C8 -0.53 4.29 1.71; H9 0.44 4.79 1.81; C10 -1.81 4.88 1.86; H11 -2.01 5.92 2.12; C12 -2.79 3.80 2.00; H13 -3.78 3.94 2.44; C14 -2.10 2.56 1.87; H15 -2.48 1.58 2.13; Ni(s) -0.14 0.46 0.21; Ni(s) 1.38 2.36 -0.50; Ni(s) -1.23 4.94 -0.23; Ni(s) -3.00 3.09 0.07"}}, "notes": ["No barrier was sought between the gas and its adsorbed state."], "run_times": ["a search for a fragment's poses with the learned potential PET-MAD (87 atoms): 693 s on 16 vCPUs (Intel Xeon).", "a search for a step's saddles with the learned potential PET-MAD (87 atoms): 1,274 s on 16 vCPUs (Intel Xeon).", "rev-vdW-DF2 search for a saddle and its ends in our DFT code, with the learned potential PET-MAD choosing the steps (87 atoms): 460 s on 16 vCPUs (AMD EPYC).", "rev-vdW-DF2 relaxation of a slab in our DFT code (72 atoms): 23 s on 16 vCPUs (AMD EPYC).", "rev-vdW-DF2 single point on a slab in our DFT code, with a search for lower electronic states, 3 runs (72 to 87 atoms): 21 to 256 s each on 16 vCPUs (AMD EPYC).", "r²SCAN+rVV10 single point on a slab in our DFT code, with a search for lower electronic states, 2 runs (72 to 87 atoms): 89 to 244 s each on 16 vCPUs (AMD EPYC).", "optB88-vdW single point on a slab in our DFT code, with a search for lower electronic states, 2 runs (72 to 87 atoms): 32 to 51 s each on 16 vCPUs (AMD EPYC).", "RPBE single point on a slab in our DFT code, with a search for lower electronic states, 2 runs (72 to 87 atoms): 26 to 53 s each on 16 vCPUs (AMD EPYC).", "searches for saddles and their ends with a learned potential, and not DFT (87 atoms): 40 s on one shared H100.", "rev-vdW-DF2 force constants of an adsorbate by finite differences in our DFT code, 3 runs (87 atoms): 423 to 1,311 s each on 16 vCPUs (AMD EPYC, Intel Xeon)."]}